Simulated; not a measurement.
{"formula": "Cs3SrMn2F9", "space_group": "P-3m1", "property": "refractive index and optical absorption", "method": {"name": "r²SCAN+U by independent particles, moved to HSE06's gap, without excitons, local fields, phonons or spin–orbit coupling", "program": "dft", "known_error": "We have no test on magnets, and in our tests on 54 other crystals with direct gaps over 1.2 eV, it missed the refractive index measured below the gap by 3% on average."}, "notes": ["In a magnet one shift for all transitions is crude, and those within an ion's own shell, which colour many such crystals, are missing.", "The onsets share the error of HSE06's gap. We have no test on such salts of divalent manganese, and in our tests on ten ionic halides without moments, to which it gave 4 to 6 eV, HSE06 was 1.1 to 2.6 eV narrower than the measured band gap.", "The remaining notes are on the crystal's structure and ground state.", "In our tests on five chlorides and bromides, the gap in r²SCAN with a U was up to 1.5 eV too narrow. We have tested no fluoride, whose gap may be several eV too narrow.", "r²SCAN+U can choose the wrong magnetic order, or give one to a crystal that really has none."], "caution": "The crystal's structure or ground state is in some doubt; see the notes after the results.", "values": {"refractive_index_at_long_wavelengths": 1.54, "electronic_permittivity": 2.38, "refractive_index_at_589_nm": 1.55, "birefringence_at_long_wavelengths": 0.0, "birefringence_at_589_nm": 0.0, "abbe_number": 78, "onset_of_direct_absorption_at_1_per_μm_eV": 6.83, "onset_above_band_gap_eV": 0.98, "onset_of_direct_absorption_at_10_per_μm_eV": 7.73, "direct_absorption_at_589_nm_per_μm": 0, "efficiency_of_an_ideal_solar_cell_0.5_μm_thick_by_direct_absorption_percent": 0.0}, "structure": {"cell": {"a": 6.304, "c": 7.748}, "sites": [["Cs", "1a", 0, 0, 0], ["Cs", "2d", "1/3", "2/3", 0.3277], ["Sr", "1b", 0, 0, 0.5], ["Mn", "2d", "1/3", "2/3", 0.845], ["F", "3e", 0.5, 0, 0], ["F", "6i", 0.1769, 0.8231, 0.6823]], "relaxed_in": "r²SCAN+U (U = 1.7 eV on Mn)", "starting_structure": "a calculated one from the Alexandria database"}, "ground_state": {"method": "r²SCAN+U", "program": "dft", "energy_above_hull_meV_per_atom": 11, "magnetic_order": "antiferromagnetic"}, "notes_on_the_results": {"notes": ["Every transition is moved up by 0.97 eV, which makes the least direct gap 5.86 eV, as in HSE06. That is also its band gap, to within 0.02 eV.", "The transition across r²SCAN+U's least direct gap, at Γ, is weak: its Kane energy 2|p|²/m is 0.01 eV, as a mean over polarisations (0.02 across c and 0.00 along c). That is summed over the 2 transitions within about 0.03 eV of the lowest. The first transition at that point whose mean Kane energy is 1 eV or more lies 2.69 eV higher.", "Direct absorption that is under 1 per μm, but can still matter in a thick piece, begins at the least direct gap of 5.86 eV.", "The polarisations' onsets lie close together: their spread, from where one reaches 1 per μm to where all do, is 0.05 eV.", "Up to 13 eV, the mean ε₂, smoothed by 0.1 eV, has peaks of 0.51 at 8.0 eV, 1.8 at 9.9 eV and 3.1 at 11.4 eV.", "The remaining notes are on the crystal's structure and ground state.", "In rougher runs, whose k-points may differ, another magnetic order lies only 3.0 meV per Mn above the one that is given, and has a gap in r²SCAN+U that is about 0.3 eV narrower."]}, "run_times": {"this_property": ["HSE06 single point with band energies (15 atoms, 18 k-points, bands at 3 k-points, spin-polarised): 44 s on 16 vCPUs (Intel Xeon).", "r²SCAN+U single point with independent-particle optics (15 atoms, 144 k-points, 134 bands, k·p interpolation between the k-points, spin-polarised): 3.7 min on 4 vCPUs (Intel Xeon).", "r²SCAN+U single point with independent-particle optics (15 atoms, 144 k-points, 1 k-point for the optics, 48 empty bands, spin-polarised): 2.0 min on 4 vCPUs (Intel Xeon).", "Together these used 35 vCPU-minutes."]}}